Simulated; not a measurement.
{"formula": "(H3O)In(HPO3)2", "space_group": "P6_3mc", "property": "electric field gradients and quadrupole couplings", "method": {"name": "r²SCAN+rVV10", "program": "dft", "known_error": "In our tests on 74 crystals, 83 quadrupole couplings of various elements lay typically 10% from the measured ones, and within 25% four times in five, though small ones can be far off."}, "notes": ["The gradients are for atoms at rest. Vzz is the tensor's principal value of largest size. A coupling is the size of eQVzz/h, for the isotope's tabulated quadrupole moment Q (Stone, IAEA, INDC(NDS)-0833, 2021). A site's number counts its element's sites in the structure's order.", "Spin–orbit coupling is left out, which can move the gradients at and beside In. In our tests it moved some heavy elements' by next to nothing, and Bi's in Bi₂Se₃ by over half.", "Our tests had no ²H. Where water or a CH₃, NH₃ or NH₄ group turns, a measured coupling is an average, and can be far smaller.", "The remaining notes are on the crystal's structure and ground state.", "The gap in r²SCAN+rVV10 is typically 20 to 30% too narrow, by our tests."], "caution": "The crystal's structure or ground state is in some doubt; see the notes after the results.", "values": {"sites": {"In": {"Vzz_1e21_V_per_m2": 3.46, "asymmetry": 0.0, "Vzz_axis": "along c", "isotope": "115In", "quadrupole_coupling_size_MHz": 64.6, "highest_NQR_line_MHz": 10.8}, "H1": {"Vzz_1e21_V_per_m2": 1.69, "asymmetry": 0.0, "isotope": "2H", "quadrupole_coupling_size_MHz": 0.117, "highest_NQR_line_MHz": 0.088}, "H2": {"Vzz_1e21_V_per_m2": 1.8, "asymmetry": 0.0, "isotope": "2H", "quadrupole_coupling_size_MHz": 0.124, "highest_NQR_line_MHz": 0.093}, "H3": {"Vzz_1e21_V_per_m2": 3.21, "asymmetry": 0.1, "isotope": "2H", "quadrupole_coupling_size_MHz": 0.222, "highest_NQR_line_MHz": 0.172}, "P1": {"Vzz_1e21_V_per_m2": -2.91, "asymmetry": 0.0}, "P2": {"Vzz_1e21_V_per_m2": -2.47, "asymmetry": 0.0}, "O1": {"Vzz_1e21_V_per_m2": -16.4, "asymmetry": 0.0, "isotope": "17O", "quadrupole_coupling_size_MHz": 10.2, "highest_NQR_line_MHz": 3.05}, "O2": {"Vzz_1e21_V_per_m2": 7.67, "asymmetry": 0.31, "isotope": "17O", "quadrupole_coupling_size_MHz": 4.75, "highest_NQR_line_MHz": 1.4}, "O3": {"Vzz_1e21_V_per_m2": 10.3, "asymmetry": 0.2, "isotope": "17O", "quadrupole_coupling_size_MHz": 6.37, "highest_NQR_line_MHz": 1.9}}}, "structure": {"cell": {"a": 5.52, "c": 12.239}, "sites": [["In", "2b", "1/3", "2/3", 0], ["H", "2a", 0, 0, 0.0477], ["H", "2b", "1/3", "2/3", 0.7421], ["H", "6c", 0.2346, 0.7654, 0.3335], ["P", "2a", 0, 0, 0.4336], ["P", "2b", "1/3", "2/3", 0.6285], ["O", "2b", "1/3", "2/3", 0.3091], ["O", "6c", 0.1515, 0.8485, 0.8916], ["O", "6c", 0.4858, 0.5142, 0.5941]], "relaxed_in": "r²SCAN+rVV10", "starting_structure": "a measured one from the Crystallography Open Database"}, "ground_state": {"method": "r²SCAN+rVV10", "program": "dft", "energy_above_hull_meV_per_atom": 55, "magnetic_order": "none"}, "notes_on_the_results": {"notes": ["By Löwdin's projections, In's p orbital along the axis of Vzz holds 0.37 electrons, and the two across it 0.39 each on average. These counts move charge from anions to cations, so they compare only between sites with like neighbours, and to about 0.03 electron. In our tests an imbalance of under 0.2 electron followed the gradient poorly.", "The remaining notes are on the crystal's structure and ground state.", "Its cell's c ends 7% shorter than in the measured structure from which it began. The calculation leaves out thermal and zero-point expansion."]}, "run_times": {"this_property": ["r²SCAN+rVV10 single point with electric field gradients (30 atoms, 147 k-points): 10 s on 16 vCPUs (AMD EPYC).", "r²SCAN+rVV10 single point (30 atoms, 147 k-points): 14 s on 16 vCPUs (AMD EPYC).", "Together these used 6.4 vCPU-minutes."]}}